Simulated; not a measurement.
{"series": "Fluorite oxides with 1 Mg on cation sites and 1 anion vacancy, in a cell of 32 formula units, as a (001) film at -3% strain", "what_changes": "the host", "about": "These values are gathered from the members' own records, and the series may have further members that aren't given here. A pair of members is compared in the methods that have both. The methods disagree on it if two put it in opposite orders, each by more than any stated margin, and it's otherwise too close to tell if one is within that margin. Signs are counted likewise. A percentage is null where the mean size is within the margin. Agreement between methods doesn't show that they're right.", "quantities": [{"quantity": "the monoclinic (P2₁/c) phase's energy over that of the polar phase in the film's named orientation, in meV per formula unit", "methods_and_checks": ["DFT, from structures that the learned potential PET-MAD proposed. Each semilocal functional has its own relaxations, and any other method is a single point on those of r²SCAN+rVV10. A film is a bulk cell, strained from its own composition's stress-free polar phase. This phase takes its lowest orientation on that plane in r²SCAN+rVV10, while the polar one that it's set against isn't turned. The other methods mostly keep that orientation, which needn't be their lowest. The nearest checks against measurements follow, for r²SCAN+rVV10. The tetragonal phase's energy over the monoclinic's at 0 K, against the heats of that change in hot HfO2 and ZrO2: 28% too high on 2 values (mark 30%); the change is 98% off. This missed our marks. Whether the dopants with which one lab found a high remanent polarisation (Y, La, Sr, Ba, Nd, Sm and Er) favour polar over monoclinic HfO2, at 6.25%, more than those with a low one (Al, Ga, In, Mg, Co and Ni): 42 of 42 pairs go the right way. This met our marks. The order within either group wasn't tested. Which way HfO2's phases move with more Y, Sr, Ba, Mg or Ce, against experiment: 5 of 6 go the right way. This met our marks. The wrong one is Mg's."], "members": [{"member": "Hf0.5Zr0.5O2", "r²SCAN+rVV10": -27.0, "r²SCAN": -42.5, "PBEsol": -41.4, "LDA": -28.1, "HSE06": -49.0}, {"member": "HfO2", "r²SCAN+rVV10": -34.7, "r²SCAN": -50.6, "PBEsol": -48.2, "LDA": -36.9, "HSE06": -54.5}, {"member": "ZrO2", "r²SCAN+rVV10": -22.3, "r²SCAN": -38.2, "PBEsol": -37.3, "LDA": -22.7, "HSE06": -46.1}], "agreement": {"margin": 2.0, "all methods": {"on_each_member's_sign": {"agree": 3, "disagree": 0}, "on_each_pair's_order": {"agree": 3, "disagree": 0}}, "r²SCAN against r²SCAN+rVV10": {"on_each_member's_sign": {"agree": 3, "disagree": 0}, "on_each_pair's_order": {"agree": 3, "disagree": 0}, "mean_difference": -15.8, "mean_absolute_difference_as_percent_of_the_mean_size": 56.3, "mean_absolute_difference_in_changes_between_members_as_percent_of_their_mean_size": 3.2}, "PBEsol against r²SCAN+rVV10": {"on_each_member's_sign": {"agree": 3, "disagree": 0}, "on_each_pair's_order": {"agree": 3, "disagree": 0}, "mean_difference": -14.3, "mean_absolute_difference_as_percent_of_the_mean_size": 51.1, "mean_absolute_difference_in_changes_between_members_as_percent_of_their_mean_size": 12.1}, "LDA against r²SCAN+rVV10": {"on_each_member's_sign": {"agree": 3, "disagree": 0}, "on_each_pair's_order": {"agree": 3, "disagree": 0}, "mean_difference": -1.23, "mean_absolute_difference_as_percent_of_the_mean_size": 4.4, "mean_absolute_difference_in_changes_between_members_as_percent_of_their_mean_size": 14.5}, "HSE06 against r²SCAN+rVV10": {"on_each_member's_sign": {"agree": 3, "disagree": 0}, "on_each_pair's_order": {"agree": 3, "disagree": 0}, "mean_difference": -21.9, "mean_absolute_difference_as_percent_of_the_mean_size": 78.1, "mean_absolute_difference_in_changes_between_members_as_percent_of_their_mean_size": 32.3}}}, {"quantity": "the tetragonal (P4₂/nmc) phase's energy over that of the polar phase in the film's named orientation, in meV per formula unit", "methods_and_checks": ["DFT, from structures that the learned potential PET-MAD proposed. Each semilocal functional has its own relaxations, and any other method is a single point on those of r²SCAN+rVV10. A film is a bulk cell, strained from its own composition's stress-free polar phase. This phase takes its lowest orientation on that plane in r²SCAN+rVV10, while the polar one that it's set against isn't turned. The other methods mostly keep that orientation, which needn't be their lowest. The nearest checks against measurements follow, for r²SCAN+rVV10. The tetragonal phase's energy over the monoclinic's at 0 K, against the heats of that change in hot HfO2 and ZrO2: 28% too high on 2 values (mark 30%); the change is 98% off. This missed our marks. Whether the dopants with which one lab found a high remanent polarisation (Y, La, Sr, Ba, Nd, Sm and Er) favour polar over monoclinic HfO2, at 6.25%, more than those with a low one (Al, Ga, In, Mg, Co and Ni): 42 of 42 pairs go the right way. This met our marks. The order within either group wasn't tested. Which way HfO2's phases move with more Y, Sr, Ba, Mg or Ce, against experiment: 5 of 6 go the right way. This met our marks. The wrong one is Mg's."], "members": [{"member": "Hf0.5Zr0.5O2", "r²SCAN+rVV10": 4.0, "r²SCAN": 8.6, "PBEsol": 2.6, "LDA": -12.5, "HSE06": 1.3}, {"member": "HfO2", "note": "Its own record lists a doubt. The cell that is listed as tetragonal is so only on average. It has distorted with the cell's own period, and only 52% of the Hf and Zr that could have eight bonds keep them. An undistorted tetragonal phase would lie higher.", "r²SCAN+rVV10": 23.0, "r²SCAN": 23.5, "PBEsol": 17.5, "LDA": 11.7, "HSE06": 10.8}, {"member": "ZrO2", "r²SCAN+rVV10": -19.8, "r²SCAN": -14.1, "PBEsol": -19.5, "LDA": -40.0, "HSE06": -14.2}], "agreement": {"margin": 2.0, "all methods": {"on_each_member's_sign": {"agree": 2, "disagree": 1}, "on_each_pair's_order": {"agree": 3, "disagree": 0}}, "r²SCAN against r²SCAN+rVV10": {"on_each_member's_sign": {"agree": 3, "disagree": 0}, "on_each_pair's_order": {"agree": 3, "disagree": 0}, "mean_difference": 3.6, "mean_absolute_difference_as_percent_of_the_mean_size": 23.1, "mean_absolute_difference_in_changes_between_members_as_percent_of_their_mean_size": 12.1}, "PBEsol against r²SCAN+rVV10": {"on_each_member's_sign": {"agree": 3, "disagree": 0}, "on_each_pair's_order": {"agree": 3, "disagree": 0}, "mean_difference": -2.2, "mean_absolute_difference_as_percent_of_the_mean_size": 15.4, "mean_absolute_difference_in_changes_between_members_as_percent_of_their_mean_size": 13.6}, "LDA against r²SCAN+rVV10": {"on_each_member's_sign": {"agree": 2, "disagree": 1}, "on_each_pair's_order": {"agree": 3, "disagree": 0}, "mean_difference": -16.0, "mean_absolute_difference_as_percent_of_the_mean_size": 102.6, "mean_absolute_difference_in_changes_between_members_as_percent_of_their_mean_size": 20.8}, "HSE06 against r²SCAN+rVV10": {"on_each_member's_sign": {"agree": 2, "disagree": 0, "too_close_to_tell": 1}, "on_each_pair's_order": {"agree": 3, "disagree": 0}, "mean_difference": -3.1, "mean_absolute_difference_as_percent_of_the_mean_size": 43.8, "mean_absolute_difference_in_changes_between_members_as_percent_of_their_mean_size": 41.6}}}, {"quantity": "the best-oriented polar phase's energy over that of the polar phase in the film's named orientation, in meV per formula unit", "methods_and_checks": ["DFT, from structures that the learned potential PET-MAD proposed. Each semilocal functional has its own relaxations, and any other method is a single point on those of r²SCAN+rVV10. A film is a bulk cell, strained from its own composition's stress-free polar phase. This phase takes its lowest orientation on that plane in r²SCAN+rVV10, while the polar one that it's set against isn't turned. The other methods mostly keep that orientation, which needn't be their lowest. The nearest checks against measurements follow, for r²SCAN+rVV10. The tetragonal phase's energy over the monoclinic's at 0 K, against the heats of that change in hot HfO2 and ZrO2: 28% too high on 2 values (mark 30%); the change is 98% off. This missed our marks. Whether the dopants with which one lab found a high remanent polarisation (Y, La, Sr, Ba, Nd, Sm and Er) favour polar over monoclinic HfO2, at 6.25%, more than those with a low one (Al, Ga, In, Mg, Co and Ni): 42 of 42 pairs go the right way. This met our marks. The order within either group wasn't tested. Which way HfO2's phases move with more Y, Sr, Ba, Mg or Ce, against experiment: 5 of 6 go the right way. This met our marks. The wrong one is Mg's."], "members": [{"member": "Hf0.5Zr0.5O2", "r²SCAN+rVV10": -61.9, "r²SCAN": -59.4, "PBEsol": -58.8, "LDA": -61.8, "HSE06": -63.6}, {"member": "HfO2", "r²SCAN+rVV10": -63.8, "r²SCAN": -61.4, "PBEsol": -60.4, "LDA": -63.4, "HSE06": -72.1}, {"member": "ZrO2", "r²SCAN+rVV10": -60.6, "r²SCAN": -58.1, "PBEsol": -57.6, "LDA": -61.0, "HSE06": -55.7}], "agreement": {"margin": 2.0, "all methods": {"on_each_member's_sign": {"agree": 3, "disagree": 0}, "on_each_pair's_order": {"agree": 1, "disagree": 0, "too_close_to_tell": 2}}, "r²SCAN against r²SCAN+rVV10": {"on_each_member's_sign": {"agree": 3, "disagree": 0}, "on_each_pair's_order": {"agree": 1, "disagree": 0, "too_close_to_tell": 2}, "mean_difference": 2.47, "mean_absolute_difference_as_percent_of_the_mean_size": 4.0, "mean_absolute_difference_in_changes_between_members_as_percent_of_their_mean_size": 3.1}, "PBEsol against r²SCAN+rVV10": {"on_each_member's_sign": {"agree": 3, "disagree": 0}, "on_each_pair's_order": {"agree": 1, "disagree": 0, "too_close_to_tell": 2}, "mean_difference": 3.17, "mean_absolute_difference_as_percent_of_the_mean_size": 5.1, "mean_absolute_difference_in_changes_between_members_as_percent_of_their_mean_size": 12.5}, "LDA against r²SCAN+rVV10": {"on_each_member's_sign": {"agree": 3, "disagree": 0}, "on_each_pair's_order": {"agree": 1, "disagree": 0, "too_close_to_tell": 2}, "mean_difference": 0.0333, "mean_absolute_difference_as_percent_of_the_mean_size": 0.5, "mean_absolute_difference_in_changes_between_members_as_percent_of_their_mean_size": 25.0}, "HSE06 against r²SCAN+rVV10": {"on_each_member's_sign": {"agree": 3, "disagree": 0}, "on_each_pair's_order": {"agree": 1, "disagree": 0, "too_close_to_tell": 2}, "mean_difference": -1.7, "mean_absolute_difference_as_percent_of_the_mean_size": 8.0, "mean_absolute_difference_in_changes_between_members_as_percent_of_their_mean_size": 412.5}}}, {"quantity": "the polar phase's gap, in eV", "methods_and_checks": ["DFT, from structures that the learned potential PET-MAD proposed. Each semilocal functional has its own relaxations, and any other method is a single point on those of r²SCAN+rVV10. A film is a bulk cell, strained from its own composition's stress-free polar phase. The gap counts a defect's level. The nearest checks against measurements follow. The HSE06 gap, against a film of Hf0.5Zr0.5O2: 6% too high on 1 value (mark 10%). This met our marks."], "members": [{"member": "Hf0.5Zr0.5O2", "r²SCAN+rVV10": 4.17, "r²SCAN": 4.23, "PBEsol": 3.71, "LDA": 3.68, "HSE06": 5.32}, {"member": "HfO2", "r²SCAN+rVV10": 4.2, "r²SCAN": 4.29, "PBEsol": 3.75, "LDA": 3.7, "HSE06": 5.37}, {"member": "ZrO2", "r²SCAN+rVV10": 4.04, "r²SCAN": 4.1, "PBEsol": 3.6, "LDA": 3.59, "HSE06": 5.18}], "agreement": {"margin": 0.03, "all methods": {"on_each_member's_sign": {"agree": 3, "disagree": 0}, "on_each_pair's_order": {"agree": 2, "disagree": 0, "too_close_to_tell": 1}}, "r²SCAN against r²SCAN+rVV10": {"on_each_member's_sign": {"agree": 3, "disagree": 0}, "on_each_pair's_order": {"agree": 2, "disagree": 0, "too_close_to_tell": 1}, "mean_difference": 0.07, "mean_absolute_difference_as_percent_of_the_mean_size": 1.7, "mean_absolute_difference_in_changes_between_members_as_percent_of_their_mean_size": 18.8}, "PBEsol against r²SCAN+rVV10": {"on_each_member's_sign": {"agree": 3, "disagree": 0}, "on_each_pair's_order": {"agree": 2, "disagree": 0, "too_close_to_tell": 1}, "mean_difference": -0.45, "mean_absolute_difference_as_percent_of_the_mean_size": 10.9, "mean_absolute_difference_in_changes_between_members_as_percent_of_their_mean_size": 12.5}, "LDA against r²SCAN+rVV10": {"on_each_member's_sign": {"agree": 3, "disagree": 0}, "on_each_pair's_order": {"agree": 2, "disagree": 0, "too_close_to_tell": 1}, "mean_difference": -0.48, "mean_absolute_difference_as_percent_of_the_mean_size": 11.6, "mean_absolute_difference_in_changes_between_members_as_percent_of_their_mean_size": 31.2}, "HSE06 against r²SCAN+rVV10": {"on_each_member's_sign": {"agree": 3, "disagree": 0}, "on_each_pair's_order": {"agree": 2, "disagree": 0, "too_close_to_tell": 1}, "mean_difference": 1.15, "mean_absolute_difference_as_percent_of_the_mean_size": 27.9, "mean_absolute_difference_in_changes_between_members_as_percent_of_their_mean_size": 18.8}}}, {"quantity": "the barrier to uniform reversal by the tetragonal structure, in meV per formula unit", "methods_and_checks": ["DFT, from structures that the learned potential PET-MAD proposed. Each semilocal functional has its own relaxations, and any other method is a single point on those of r²SCAN+rVV10. A film is a bulk cell, strained from its own composition's stress-free polar phase. A barrier is its top over the starting state, so it leaves out the larger climb from any lower structure on the way. Barriers have no measured values. The nearest checks against measurements follow, for r²SCAN+rVV10. The steepest slope of a uniform reversal's energy against its polarisation, on the route where it's least, against the coercive fields along c of (111) HfO2 films with Ce, Y or Zr: 7.7 times as large on 5 values (mark 50%). This missed our marks. Films switch by nuclei and moving walls."], "members": [{"member": "Hf0.5Zr0.5O2", "r²SCAN+rVV10": 53.5, "r²SCAN": 54.1, "PBEsol": 48.4, "LDA": 42.6, "HSE06": 48.4}, {"member": "HfO2", "r²SCAN+rVV10": 74.5, "r²SCAN": 75.5, "PBEsol": 67.3, "LDA": 62.5, "HSE06": 66.2}, {"member": "ZrO2", "r²SCAN+rVV10": 36.2, "r²SCAN": 36.0, "PBEsol": 32.4, "LDA": 26.2, "HSE06": 32.4}], "agreement": {"margin": 2.0, "all methods": {"on_each_member's_sign": {"agree": 3, "disagree": 0}, "on_each_pair's_order": {"agree": 3, "disagree": 0}}, "r²SCAN against r²SCAN+rVV10": {"on_each_member's_sign": {"agree": 3, "disagree": 0}, "on_each_pair's_order": {"agree": 3, "disagree": 0}, "mean_difference": 0.467, "mean_absolute_difference_as_percent_of_the_mean_size": 1.1, "mean_absolute_difference_in_changes_between_members_as_percent_of_their_mean_size": 3.1}, "PBEsol against r²SCAN+rVV10": {"on_each_member's_sign": {"agree": 3, "disagree": 0}, "on_each_pair's_order": {"agree": 3, "disagree": 0}, "mean_difference": -5.37, "mean_absolute_difference_as_percent_of_the_mean_size": 9.8, "mean_absolute_difference_in_changes_between_members_as_percent_of_their_mean_size": 8.9}, "LDA against r²SCAN+rVV10": {"on_each_member's_sign": {"agree": 3, "disagree": 0}, "on_each_pair's_order": {"agree": 3, "disagree": 0}, "mean_difference": -11.0, "mean_absolute_difference_as_percent_of_the_mean_size": 20.0, "mean_absolute_difference_in_changes_between_members_as_percent_of_their_mean_size": 5.2}, "HSE06 against r²SCAN+rVV10": {"on_each_member's_sign": {"agree": 3, "disagree": 0}, "on_each_pair's_order": {"agree": 3, "disagree": 0}, "mean_difference": -5.73, "mean_absolute_difference_as_percent_of_the_mean_size": 10.5, "mean_absolute_difference_in_changes_between_members_as_percent_of_their_mean_size": 11.7}}}, {"quantity": "the barrier to uniform reversal across the cation planes, in meV per formula unit", "methods_and_checks": ["DFT, from structures that the learned potential PET-MAD proposed. Each semilocal functional has its own relaxations, and any other method is a single point on those of r²SCAN+rVV10. A film is a bulk cell, strained from its own composition's stress-free polar phase. A barrier is its top over the starting state, so it leaves out the larger climb from any lower structure on the way. Barriers have no measured values. The nearest checks against measurements follow, for r²SCAN+rVV10. The steepest slope of a uniform reversal's energy against its polarisation, on the route where it's least, against the coercive fields along c of (111) HfO2 films with Ce, Y or Zr: 7.7 times as large on 5 values (mark 50%). This missed our marks. Films switch by nuclei and moving walls."], "members": [{"member": "Hf0.5Zr0.5O2", "r²SCAN+rVV10": 104.7, "r²SCAN": 115.1, "PBEsol": 101.9, "LDA": 101.0, "HSE06": 120.5}, {"member": "HfO2", "r²SCAN+rVV10": 113.7, "r²SCAN": 123.3, "PBEsol": 112.4, "LDA": 110.9, "HSE06": 125.0}, {"member": "ZrO2", "note": "Its own record lists a doubt. In PBEsol the band across the cation planes settled on another way than in r²SCAN+rVV10, so its top (88.8 meV per formula unit) isn't counted as this route's barrier. In LDA the band across the cation planes settled on another way than in r²SCAN+rVV10, so its top (88.3 meV per formula unit) isn't counted as this route's barrier.", "r²SCAN+rVV10": 89.1, "r²SCAN": 98.5, "HSE06": 111.3}], "agreement": {"margin": 2.0, "all methods": {"on_each_member's_sign": {"agree": 3, "disagree": 0}, "on_each_pair's_order": {"agree": 3, "disagree": 0}}, "r²SCAN against r²SCAN+rVV10": {"on_each_member's_sign": {"agree": 3, "disagree": 0}, "on_each_pair's_order": {"agree": 3, "disagree": 0}, "mean_difference": 9.8, "mean_absolute_difference_as_percent_of_the_mean_size": 9.6, "mean_absolute_difference_in_changes_between_members_as_percent_of_their_mean_size": 4.1}, "HSE06 against r²SCAN+rVV10": {"on_each_member's_sign": {"agree": 3, "disagree": 0}, "on_each_pair's_order": {"agree": 3, "disagree": 0}, "mean_difference": 16.4, "mean_absolute_difference_as_percent_of_the_mean_size": 16.0, "mean_absolute_difference_in_changes_between_members_as_percent_of_their_mean_size": 44.3}, "PBEsol against r²SCAN+rVV10": {"on_each_member's_sign": {"agree": 2, "disagree": 0}, "on_each_pair's_order": {"agree": 1, "disagree": 0}, "mean_difference": -2.05, "mean_absolute_difference_as_percent_of_the_mean_size": 1.9, "mean_absolute_difference_in_changes_between_members_as_percent_of_their_mean_size": 16.7}, "LDA against r²SCAN+rVV10": {"on_each_member's_sign": {"agree": 2, "disagree": 0}, "on_each_pair's_order": {"agree": 1, "disagree": 0}, "mean_difference": -3.25, "mean_absolute_difference_as_percent_of_the_mean_size": 3.0, "mean_absolute_difference_in_changes_between_members_as_percent_of_their_mean_size": 10.0}}}, {"quantity": "the barrier on the lowest free path found, in meV per formula unit", "methods_and_checks": ["DFT, from structures that the learned potential PET-MAD proposed. Each semilocal functional has its own relaxations, and any other method is a single point on those of r²SCAN+rVV10. A film is a bulk cell, strained from its own composition's stress-free polar phase. A barrier is its top over the starting state, so it leaves out the larger climb from any lower structure on the way. On a free path the rows of atoms needn't reverse in step, so its barrier depends on the cell's size. The main method is r²SCAN+rVV10. The other methods have only the saddle that is highest in the main one. Barriers have no measured values. The nearest checks against measurements follow, for r²SCAN+rVV10. The steepest slope of a uniform reversal's energy against its polarisation, on the route where it's least, against the coercive fields along c of (111) HfO2 films with Ce, Y or Zr: 7.7 times as large on 5 values (mark 50%). This missed our marks. Films switch by nuclei and moving walls."], "members": [{"member": "Hf0.5Zr0.5O2", "note": "Its own record lists a doubt. In PET-MAD the free path passes through a structure 41 meV per formula unit below both polar states. The barrier that is given counts from the start, and the climb out of that structure is larger.", "r²SCAN+rVV10": 26.0, "r²SCAN": 26.5, "PBEsol": 25.3, "LDA": 27.6, "HSE06": 28.9}, {"member": "HfO2", "note": "Its own record lists a doubt. In PET-MAD the free path passes through a structure 52 meV per formula unit below both polar states. The barrier that is given counts from the start, and the climb out of that structure is larger.", "r²SCAN+rVV10": 27.5, "r²SCAN": 27.0, "PBEsol": 25.6, "LDA": 28.8, "HSE06": 29.1}, {"member": "ZrO2", "note": "Its own record lists a doubt. In PET-MAD the free path passes through a structure 35 meV per formula unit below both polar states. The barrier that is given counts from the start, and the climb out of that structure is larger.", "r²SCAN+rVV10": 22.9, "r²SCAN": 23.4, "PBEsol": 22.7, "LDA": 25.4, "HSE06": 26.8}], "agreement": {"margin": 2.0, "all methods": {"on_each_member's_sign": {"agree": 3, "disagree": 0}, "on_each_pair's_order": {"agree": 2, "disagree": 0, "too_close_to_tell": 1}}, "r²SCAN against r²SCAN+rVV10": {"on_each_member's_sign": {"agree": 3, "disagree": 0}, "on_each_pair's_order": {"agree": 2, "disagree": 0, "too_close_to_tell": 1}, "mean_difference": 0.167, "mean_absolute_difference_as_percent_of_the_mean_size": 2.0, "mean_absolute_difference_in_changes_between_members_as_percent_of_their_mean_size": 21.7}, "PBEsol against r²SCAN+rVV10": {"on_each_member's_sign": {"agree": 3, "disagree": 0}, "on_each_pair's_order": {"agree": 2, "disagree": 0, "too_close_to_tell": 1}, "mean_difference": -0.933, "mean_absolute_difference_as_percent_of_the_mean_size": 3.7, "mean_absolute_difference_in_changes_between_members_as_percent_of_their_mean_size": 37.0}, "LDA against r²SCAN+rVV10": {"on_each_member's_sign": {"agree": 3, "disagree": 0}, "on_each_pair's_order": {"agree": 2, "disagree": 0, "too_close_to_tell": 1}, "mean_difference": 1.8, "mean_absolute_difference_as_percent_of_the_mean_size": 7.1, "mean_absolute_difference_in_changes_between_members_as_percent_of_their_mean_size": 26.1}, "HSE06 against r²SCAN+rVV10": {"on_each_member's_sign": {"agree": 3, "disagree": 0}, "on_each_pair's_order": {"agree": 2, "disagree": 0, "too_close_to_tell": 1}, "mean_difference": 2.8, "mean_absolute_difference_as_percent_of_the_mean_size": 11.0, "mean_absolute_difference_in_changes_between_members_as_percent_of_their_mean_size": 50.0}}}, {"quantity": "the polarisation that reverses by the tetragonal structure, in μC/cm²", "methods_and_checks": ["DFT, from structures that the learned potential PET-MAD proposed. Each semilocal functional has its own relaxations, and any other method is a single point on those of r²SCAN+rVV10. A film is a bulk cell, strained from its own composition's stress-free polar phase. The nearest checks against measurements follow, for r²SCAN+rVV10. The polarisation by the tetragonal route, against spontaneous ones inferred from Y-doped HfO2 films: 12% off on 3 values (mark 20%). This met our marks. That polarisation, against √3 times the remanent one of (111) HfO2 films with Ce, Y or Zr: 2.1 times as large on 5 values (mark 20%); the changes are 46% off; 2 of 2 go the right way. This missed our marks. A remanent value counts only the part of a film that is polar and switches."], "members": [{"member": "Hf0.5Zr0.5O2", "r²SCAN+rVV10": 58.5, "r²SCAN": 57.4, "PBEsol": 58.8, "LDA": 59.4}, {"member": "HfO2", "r²SCAN+rVV10": 59.0, "r²SCAN": 57.7, "PBEsol": 59.0, "LDA": 60.4}, {"member": "ZrO2", "r²SCAN+rVV10": 58.9, "r²SCAN": 57.7, "PBEsol": 59.1, "LDA": 59.1}], "agreement": {"margin": 0.3, "all methods": {"on_each_member's_sign": {"agree": 3, "disagree": 0}, "on_each_pair's_order": {"agree": 0, "disagree": 0, "too_close_to_tell": 3}}, "r²SCAN against r²SCAN+rVV10": {"on_each_member's_sign": {"agree": 3, "disagree": 0}, "on_each_pair's_order": {"agree": 0, "disagree": 0, "too_close_to_tell": 3}, "mean_difference": -1.2, "mean_absolute_difference_as_percent_of_the_mean_size": 2.0, "mean_absolute_difference_in_changes_between_members_as_percent_of_their_mean_size": 40.0}, "PBEsol against r²SCAN+rVV10": {"on_each_member's_sign": {"agree": 3, "disagree": 0}, "on_each_pair's_order": {"agree": 0, "disagree": 0, "too_close_to_tell": 3}, "mean_difference": 0.167, "mean_absolute_difference_as_percent_of_the_mean_size": 0.3, "mean_absolute_difference_in_changes_between_members_as_percent_of_their_mean_size": 60.0}, "LDA against r²SCAN+rVV10": {"on_each_member's_sign": {"agree": 3, "disagree": 0}, "on_each_pair's_order": {"agree": 1, "disagree": 0, "too_close_to_tell": 2}, "mean_difference": 0.833, "mean_absolute_difference_as_percent_of_the_mean_size": 1.4, "mean_absolute_difference_in_changes_between_members_as_percent_of_their_mean_size": 240.0}}}, {"quantity": "the polarisation that reverses across the cation planes, in μC/cm²", "methods_and_checks": ["DFT, from structures that the learned potential PET-MAD proposed. Each semilocal functional has its own relaxations, and any other method is a single point on those of r²SCAN+rVV10. A film is a bulk cell, strained from its own composition's stress-free polar phase. The nearest checks against measurements follow, for r²SCAN+rVV10. The polarisation by the tetragonal route, against spontaneous ones inferred from Y-doped HfO2 films: 12% off on 3 values (mark 20%). This met our marks. That polarisation, against √3 times the remanent one of (111) HfO2 films with Ce, Y or Zr: 2.1 times as large on 5 values (mark 20%); the changes are 46% off; 2 of 2 go the right way. This missed our marks. A remanent value counts only the part of a film that is polar and switches."], "members": [{"member": "Hf0.5Zr0.5O2", "r²SCAN+rVV10": 64.5, "r²SCAN": 65.0, "PBEsol": 64.7, "LDA": 66.1}, {"member": "HfO2", "r²SCAN+rVV10": 65.3, "r²SCAN": 65.9, "PBEsol": 65.3, "LDA": 66.2}, {"member": "ZrO2", "r²SCAN+rVV10": 63.1, "r²SCAN": 63.6, "PBEsol": 63.6, "LDA": 65.4}], "agreement": {"margin": 0.3, "all methods": {"on_each_member's_sign": {"agree": 3, "disagree": 0}, "on_each_pair's_order": {"agree": 2, "disagree": 0, "too_close_to_tell": 1}}, "r²SCAN against r²SCAN+rVV10": {"on_each_member's_sign": {"agree": 3, "disagree": 0}, "on_each_pair's_order": {"agree": 3, "disagree": 0}, "mean_difference": 0.533, "mean_absolute_difference_as_percent_of_the_mean_size": 0.8, "mean_absolute_difference_in_changes_between_members_as_percent_of_their_mean_size": 4.5}, "PBEsol against r²SCAN+rVV10": {"on_each_member's_sign": {"agree": 3, "disagree": 0}, "on_each_pair's_order": {"agree": 3, "disagree": 0}, "mean_difference": 0.233, "mean_absolute_difference_as_percent_of_the_mean_size": 0.4, "mean_absolute_difference_in_changes_between_members_as_percent_of_their_mean_size": 22.7}, "LDA against r²SCAN+rVV10": {"on_each_member's_sign": {"agree": 3, "disagree": 0}, "on_each_pair's_order": {"agree": 2, "disagree": 0, "too_close_to_tell": 1}, "mean_difference": 1.6, "mean_absolute_difference_as_percent_of_the_mean_size": 2.5, "mean_absolute_difference_in_changes_between_members_as_percent_of_their_mean_size": 63.6}}}]}